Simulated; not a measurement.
{"material": "amorphous SiO₂/largely crystalline HfO₂ with an oxide layer of 50% Ce and 50% Sn", "family": "dipole layers between amorphous silica and largely crystalline hafnia", "design": {"dopant": "Sn", "codopant": "Ce", "share": 50}, "added_cations_1e14_per_cm2": {"Ce": 3.63, "Sn": 3.63}, "method": "Learned potentials made this structure. NEP89 quenched the two films, and PET-MAD relaxed them, and then, with every mass set to 25 u, melted the middle of the stack at 5000 K, held it at 3200 K for 4.5 ps, cooled it to 1400 K in 9 ps and then to 100 K, and relaxed it. r²SCAN at 500 eV (PAW, Γ point, dipole correction) then relaxed it for up to 12 steps, towards 0.12 eV/Å. Atoms tagged 0 stayed where the potentials put them, and those tagged 2 moved as one body. The undoped stacks' and crystalline oxides' values were calculated beforehand in the DFT code, with the same PAW files. A threshold shift is the vacuum step of a blank, which is the same stack with a layer of HfO₂, less this stack's.", "check_against_measurements": "This method missed its check: for six elements, differences between mean shifts were 0.32 V off, where 0.25 was allowed and predicting no change gives 0.44. That supports a large change's direction, and not its size. The other quantities are unchecked. No measured shift was compared for Ce. No measured shift was compared for Sn.", "limits": "There is no silicon channel, gate metal or fixed charge, and the layer was put at the interface by hand. The potentials have no explicit long-range electrostatics. PET-MAD's energies favour large dipoles more than r²SCAN's do, so it probably exaggerates differences between layers. The slab's free faces can set its gap. The melt's height is fixed by an assumed volume for each oxide, which the added thickness mostly repeats.", "note": "This is one small glass. Its step scatters from glass to glass by 0.6 to 1.2 V, depending on the layer, so only the mean of many is a prediction. A state's shares are as the DFT code divides it among the atoms, and another division would give other shares.", "zero_of_the_shifts": "The blank only adds HfO₂ to HfO₂, which should shift nothing, yet its vacuum step lies 0.26 ± 0.05 V from that of the stack with no layer, for an unknown cause. So the zero of these shifts is unsure by about that much, and those from the blank were mostly more negative than the measured ones.", "threshold_shift_of_all_cells_V": {"mean": -0.331, "standard_error": 0.055, "cells": 119, "mean_from_the_stack_with_no_layer": -0.073}, "r2SCAN": {"vacuum_step_hafnia_less_silica_eV": -1.796, "slab_gap_eV": 0.955, "highest_filled_state_shares": {"Si": 0.02, "O": 0.92, "Hf": 0.0, "Ce": 0.06, "Sn": 0.0}, "lowest_empty_state_shares": {"Si": 0.0, "O": 0.04, "Hf": 0.0, "Ce": 0.95, "Sn": 0.0}, "threshold_shift_V": -0.225, "largest_force_left_eV_per_angstrom": 0.111, "dopants": {"Ce": {"effective_coordination_number": 5.22, "oxygen_bond_angstrom": 2.25, "share_of_its_oxygens_on_Si": 0.45, "share_of_its_oxygens_on_Hf": 0.45}, "Sn": {"effective_coordination_number": 5.21, "oxygen_bond_angstrom": 2.055, "share_of_its_oxygens_on_Si": 0.21, "share_of_its_oxygens_on_Hf": 0.74}}, "Si_O_Si_bridges": 42, "oxygens_on_one_Si": 12, "O_O_bonds": 0}, "structure_from_the_learned_potentials": {"cell_angstrom": [10.5, 10.5, 29.0], "elements": "Si O O Si O O Si O O O O O O O O O O O Si Si O Si O O O O Si Si O O Si O O Si Si O Si O Si Si O O O O Si Si O O O O O O O Si Si O O O Si Si Si O O Si O O O Si O O O Si O Hf Hf O Hf O O O Hf O O Hf O O O O O O Hf Hf Hf O O O O Hf O Hf Hf O O Hf Hf O O Hf O Hf Hf O Hf O Hf O Hf O O O O O Hf O O Hf O O O Hf O O O O O O O O O O O Hf O Hf O O O Ce O Sn Sn O O O O O Ce Sn Sn O O Ce Ce O O O O O", "tags": "110110010111001001101111011001000100010100000111100100100011011010001010111222122112212221121211222211121221122221121111221122121121211221221112111111111111111111111111", "positions_angstrom": [[3.992, 9.788, 11.301], [3.506, 6.802, 9.478], [6.627, 9.704, 5.192], [0.909, 3.147, 12.769], [7.612, 6.502, 11.941], [6.718, 4.893, 7.386], [4.509, 2.993, 8.1], [5.933, 2.836, 8.904], [7.6, 8.615, 7.484], [4.811, 2.282, 11.396], [5.14, 6.045, 11.306], [6.8, 10.08, 9.529], [5.556, 5.339, 5.049], [1.045, 4.351, 5.71], [4.034, 9.828, 9.67], [8.348, 3.036, 8.05], [1.243, 9.675, 5.323], [7.229, 4.817, 9.969], [0.961, 6.157, 10.836], [0.204, 8.68, 6.1], [3.616, 8.275, 11.704], [8.141, 0.156, 14.379], [7.206, 9.511, 14.915], [0.824, 7.46, 9.91], [4.457, 6.346, 7.169], [0.201, 1.86, 13.487], [3.706, 6.792, 11.082], [7.862, 9.688, 6.269], [9.864, 2.401, 6.013], [1.053, 4.936, 9.788], [4.021, 10.445, 8.209], [7.293, 3.114, 5.601], [2.915, 6.08, 5.076], [1.143, 3.332, 9.728], [3.371, 5.82, 8.231], [4.822, 3.277, 6.52], [7.117, 3.914, 8.63], [0.299, 3.047, 11.207], [1.555, 5.878, 5.965], [6.652, 6.191, 10.696], [3.652, 4.265, 8.649], [3.831, 10.454, 5.089], [1.917, 5.953, 7.547], [3.85, 1.557, 8.298], [6.113, 4.17, 6.048], [3.24, 2.04, 11.509], [6.678, 7.4, 9.626], [9.443, 8.44, 12.475], [2.916, 0.435, 11.773], [1.891, 1.73, 5.942], [5.171, 9.845, 7.227], [2.46, 2.505, 10.141], [8.015, 0.734, 6.758], [0.844, 2.901, 6.446], [9.041, 6.905, 12.574], [9.223, 9.119, 5.591], [2.683, 10.059, 7.374], [0.941, 3.118, 8.06], [0.097, 8.768, 9.302], [7.485, 8.708, 9.091], [2.395, 0.167, 5.887], [2.369, 6.074, 11.677], [5.425, 10.127, 11.924], [8.362, 2.306, 6.579], [0.628, 10.038, 10.131], [4.749, 7.971, 5.17], [0.517, 7.113, 5.708], [4.431, 6.442, 5.555], [9.009, 8.628, 9.663], [0.293, 8.938, 7.707], [10.219, 6.017, 11.859], [5.069, 9.499, 5.628], [10.372, 9.03, 18.262], [6.373, 2.144, 19.817], [9.046, 0.356, 18.668], [3.705, 9.147, 22.131], [4.822, 7.399, 22.42], [6.187, 0.396, 23.893], [2.465, 8.735, 18.114], [3.704, 5.652, 22.132], [4.82, 0.398, 22.418], [2.568, 5.61, 18.245], [7.54, 7.341, 20.004], [7.486, 9.141, 23.521], [3.705, 2.15, 22.13], [10.314, 7.451, 20.289], [8.955, 5.645, 22.132], [6.232, 2.142, 21.934], [8.63, 0.392, 23.943], [7.639, 3.913, 19.91], [9.021, 7.401, 18.623], [2.237, 9.146, 23.525], [1.219, 5.615, 19.863], [3.381, 3.899, 23.944], [10.334, 3.861, 20.231], [5.083, 3.869, 20.322], [8.63, 3.89, 23.942], [4.82, 3.9, 22.418], [8.635, 7.393, 23.949], [7.482, 2.141, 23.519], [5.859, 9.057, 16.27], [1.052, 7.407, 15.366], [1.347, 0.11, 16.15], [2.234, 2.148, 23.52], [3.765, 7.278, 18.717], [0.938, 3.898, 23.894], [8.957, 9.141, 22.131], [1.265, 9.089, 19.797], [8.039, 1.653, 15.108], [10.074, 7.393, 22.423], [10.07, 3.893, 22.419], [0.986, 9.136, 21.941], [7.485, 5.642, 23.521], [2.298, 0.355, 19.564], [6.368, 9.224, 19.827], [3.386, 7.4, 23.951], [1.31, 2.118, 19.725], [9.341, 0.193, 16.701], [5.136, 0.444, 20.215], [5.636, 0.632, 16.594], [6.233, 9.139, 21.937], [6.193, 7.393, 23.894], [7.571, 5.876, 15.953], [6.674, 4.128, 15.765], [6.188, 3.896, 23.892], [2.234, 5.648, 23.524], [10.284, 5.7, 18.463], [0.982, 2.142, 21.936], [6.121, 7.093, 15.957], [9.175, 3.956, 18.528], [6.233, 5.643, 21.936], [7.792, 5.644, 18.013], [0.983, 5.642, 21.938], [10.361, 2.176, 18.244], [10.364, 0.35, 20.242], [3.381, 0.399, 23.943], [8.954, 2.14, 22.128], [5.114, 8.867, 18.233], [0.943, 7.392, 23.899], [0.939, 0.398, 23.894], [5.34, 2.747, 18.079], [6.462, 5.609, 19.812], [5.051, 7.403, 20.316], [10.071, 0.392, 22.419], [7.86, 2.146, 18.085], [2.513, 2.898, 12.686], [9.745, 10.176, 14.424], [3.324, 0.152, 17.4], [2.355, 3.855, 20.111], [0.075, 5.712, 15.158], [6.623, 2.31, 16.465], [0.73, 4.339, 13.875], [8.877, 6.23, 14.13], [3.979, 9.35, 15.879], [2.368, 7.337, 20.188], [9.643, 4.296, 16.278], [6.655, 1.093, 11.009], [3.789, 3.962, 18.626], [10.464, 8.999, 16.064], [9.107, 7.385, 16.504], [7.916, 0.486, 12.82], [10.446, 1.774, 15.707], [9.95, 0.076, 11.83], [2.59, 2.429, 17.961], [5.05, 5.627, 18.376], [7.596, 0.47, 20.061], [7.765, 9.181, 18.27], [8.756, 1.165, 10.587]]}, "structure_after_r2SCAN": {"cell_angstrom": [10.5, 10.5, 29.0], "elements": "Si O O Si O O Si O O O O O O O O O O O Si Si O Si O O O O Si Si O O Si O O Si Si O Si O Si Si O O O O Si Si O O O O O O O Si Si O O O Si Si Si O O Si O O O Si O O O Si O Hf Hf O Hf O O O Hf O O Hf O O O O O O Hf Hf Hf O O O O Hf O Hf Hf O O Hf Hf O O Hf O Hf Hf O Hf O Hf O Hf O O O O O Hf O O Hf O O O Hf O O O O O O O O O O O Hf O Hf O O O Ce O Sn Sn O O O O O Ce Sn Sn O O Ce Ce O O O O O", "tags": "110110010111001001101111011001000100010100000111100100100011011010001010111222122112212221121211222211121221122221121111221122121121211221221112111111111111111111111111", "positions_angstrom": [[4.001, 9.791, 11.302], [3.487, 6.809, 9.477], [6.627, 9.704, 5.192], [0.869, 3.113, 12.758], [7.585, 6.48, 11.927], [6.718, 4.893, 7.386], [4.509, 2.993, 8.1], [5.93, 2.844, 8.908], [7.6, 8.615, 7.484], [4.783, 2.306, 11.403], [5.125, 6.034, 11.281], [6.78, 10.09, 9.512], [5.556, 5.339, 5.049], [1.045, 4.351, 5.71], [4.03, 9.838, 9.674], [8.348, 3.036, 8.05], [1.243, 9.675, 5.323], [7.228, 4.816, 9.967], [0.955, 6.132, 10.83], [0.204, 8.68, 6.1], [3.628, 8.276, 11.703], [8.106, 0.065, 14.277], [7.181, 9.416, 14.824], [0.772, 7.423, 9.905], [4.457, 6.346, 7.169], [0.173, 1.79, 13.433], [3.694, 6.795, 11.077], [7.862, 9.688, 6.269], [9.864, 2.401, 6.013], [1.099, 4.922, 9.781], [4.021, 10.445, 8.209], [7.293, 3.114, 5.601], [2.915, 6.08, 5.076], [1.143, 3.322, 9.717], [3.371, 5.82, 8.231], [4.822, 3.277, 6.52], [7.117, 3.914, 8.63], [0.283, 3.077, 11.2], [1.555, 5.878, 5.965], [6.637, 6.189, 10.674], [3.652, 4.265, 8.649], [3.831, 10.454, 5.089], [1.917, 5.953, 7.547], [3.85, 1.557, 8.298], [6.113, 4.17, 6.048], [3.221, 2.024, 11.514], [6.692, 7.407, 9.624], [9.463, 8.344, 12.496], [2.918, 0.423, 11.797], [1.891, 1.73, 5.942], [5.171, 9.845, 7.227], [2.43, 2.461, 10.147], [8.015, 0.734, 6.758], [0.844, 2.901, 6.446], [9.03, 6.824, 12.544], [9.223, 9.119, 5.591], [2.683, 10.059, 7.374], [0.941, 3.118, 8.06], [0.104, 8.755, 9.29], [7.486, 8.726, 9.088], [2.395, 0.167, 5.887], [2.354, 6.091, 11.688], [5.428, 10.151, 11.916], [8.362, 2.306, 6.579], [0.697, 10.0, 10.111], [4.749, 7.971, 5.17], [0.517, 7.113, 5.708], [4.431, 6.442, 5.555], [9.012, 8.688, 9.681], [0.293, 8.938, 7.707], [10.205, 5.925, 11.838], [5.069, 9.499, 5.628], [10.302, 8.957, 18.116], [6.268, 2.06, 19.675], [8.954, 0.294, 18.554], [3.622, 9.071, 21.986], [4.739, 7.323, 22.274], [6.104, 0.32, 23.747], [2.389, 8.673, 17.982], [3.62, 5.576, 21.986], [4.737, 0.322, 22.272], [2.476, 5.53, 18.093], [7.455, 7.261, 19.879], [7.403, 9.065, 23.375], [3.622, 2.074, 21.984], [10.237, 7.384, 20.141], [8.872, 5.569, 21.986], [6.148, 2.066, 21.788], [8.547, 0.316, 23.797], [7.536, 3.834, 19.778], [8.935, 7.327, 18.508], [2.154, 9.07, 23.379], [1.138, 5.542, 19.721], [3.298, 3.824, 23.798], [10.251, 3.786, 20.09], [4.983, 3.785, 20.17], [8.547, 3.814, 23.796], [4.737, 3.825, 22.272], [8.552, 7.318, 23.803], [7.399, 2.065, 23.373], [5.748, 8.959, 16.088], [0.981, 7.355, 15.27], [1.262, 0.07, 16.075], [2.152, 2.072, 23.374], [3.676, 7.209, 18.568], [0.856, 3.822, 23.748], [8.874, 9.065, 21.985], [1.193, 9.022, 19.658], [7.977, 1.575, 14.987], [9.991, 7.317, 22.278], [9.987, 3.817, 22.273], [0.903, 9.061, 21.795], [7.402, 5.566, 23.375], [2.214, 0.292, 19.428], [6.28, 9.145, 19.677], [3.303, 7.324, 23.805], [1.226, 2.046, 19.588], [9.246, 0.125, 16.587], [5.041, 0.364, 20.052], [5.557, 0.539, 16.45], [6.15, 9.064, 21.791], [6.11, 7.318, 23.748], [7.468, 5.782, 15.831], [6.597, 4.031, 15.643], [6.106, 3.82, 23.746], [2.151, 5.573, 23.378], [10.202, 5.621, 18.327], [0.898, 2.066, 21.79], [6.024, 6.998, 15.812], [9.072, 3.883, 18.414], [6.15, 5.568, 21.79], [7.7, 5.578, 17.896], [0.9, 5.566, 21.792], [10.267, 2.103, 18.114], [10.285, 0.272, 20.104], [3.298, 0.324, 23.797], [8.871, 2.065, 21.982], [5.048, 8.778, 18.052], [0.86, 7.317, 23.753], [0.856, 0.322, 23.748], [5.239, 2.66, 17.927], [6.373, 5.537, 19.67], [4.962, 7.342, 20.155], [9.988, 0.316, 22.273], [7.768, 2.069, 17.942], [2.474, 2.868, 12.697], [9.715, 10.109, 14.343], [3.25, 0.099, 17.239], [2.276, 3.782, 19.971], [-0.014, 5.666, 15.161], [6.537, 2.217, 16.325], [0.67, 4.242, 13.936], [8.82, 6.099, 14.072], [3.872, 9.288, 15.702], [2.29, 7.257, 20.039], [9.532, 4.201, 16.208], [6.649, 1.124, 10.974], [3.7, 3.884, 18.475], [10.398, 8.942, 15.957], [9.056, 7.288, 16.385], [7.891, 0.393, 12.73], [10.336, 1.743, 15.621], [9.947, 0.006, 11.759], [2.489, 2.357, 17.811], [4.958, 5.548, 18.23], [7.507, 0.411, 19.93], [7.708, 9.105, 18.171], [8.793, 1.163, 10.561]]}, "run_times": ["melt and quench of 2 cells with the learned potential PET-MAD, 64 runs (168 atoms): 2,200 to 5,643 s each on 4 vCPUs (AMD EPYC, Intel Xeon).", "r²SCAN relaxation, 127 runs (168 atoms): 482 to 7,716 s each on 16 vCPUs (AMD EPYC, Intel Xeon).", "HSE06 single point, 4 runs (168 atoms): 494 to 1,278 s each on 16 vCPUs (AMD EPYC, Intel Xeon)."]}